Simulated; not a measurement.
{"material": "amorphous SiO₂/largely crystalline HfO₂ with an oxide layer of 75% Ag and 25% Ti", "family": "dipole layers between amorphous silica and largely crystalline hafnia", "design": {"dopant": "Ag", "codopant": "Ti", "share": 25}, "added_cations_1e14_per_cm2": {"Ag": 5.44, "Ti": 1.81}, "method": "Learned potentials made this structure. NEP89 quenched the two films, and PET-MAD relaxed them, and then, with every mass set to 25 u, melted the middle of the stack at 5000 K, held it at 3200 K for 4.5 ps, cooled it to 1400 K in 9 ps and then to 100 K, and relaxed it. r²SCAN at 500 eV (PAW, Γ point, dipole correction) then relaxed it for up to 12 steps, towards 0.12 eV/Å. Atoms tagged 0 stayed where the potentials put them, and those tagged 2 moved as one body. The undoped stacks' and crystalline oxides' values were calculated beforehand in the DFT code, with the same PAW files. A threshold shift is the vacuum step of a blank, which is the same stack with a layer of HfO₂, less this stack's.", "check_against_measurements": "This method missed its check: for six elements, differences between mean shifts were 0.32 V off, where 0.25 was allowed and predicting no change gives 0.44. That supports a large change's direction, and not its size. The other quantities are unchecked. No measured shift was compared for Ag. Measured with Ti alone, in other stacks: about +0.25 V for 1 nm of its oxide (Maeng et al., Applied Physics Letters 96, 082905, 2010).", "limits": "There is no silicon channel, gate metal or fixed charge, and the layer was put at the interface by hand. The potentials have no explicit long-range electrostatics. PET-MAD's energies favour large dipoles more than r²SCAN's do, so it probably exaggerates differences between layers. The slab's free faces can set its gap. The melt's height is fixed by an assumed volume for each oxide, which the added thickness mostly repeats.", "note": "This is one small glass. Its step scatters from glass to glass by 0.6 to 1.2 V, depending on the layer, so only the mean of many is a prediction. A state's shares are as the DFT code divides it among the atoms, and another division would give other shares.", "zero_of_the_shifts": "The blank only adds HfO₂ to HfO₂, which should shift nothing, yet its vacuum step lies 0.26 ± 0.05 V from that of the stack with no layer, for an unknown cause. So the zero of these shifts is unsure by about that much, and those from the blank were mostly more negative than the measured ones.", "threshold_shift_of_all_cells_V": {"mean": -0.882, "standard_error": 0.079, "cells": 122, "mean_from_the_stack_with_no_layer": -0.603}, "r2SCAN": {"vacuum_step_hafnia_less_silica_eV": -0.818, "slab_gap_eV": 2.376, "highest_filled_state_shares": {"O": 0.42, "Si": 0.0, "Hf": 0.03, "Ag": 0.54, "Ti": 0.01}, "lowest_empty_state_shares": {"O": 0.36, "Si": 0.01, "Hf": 0.03, "Ag": 0.56, "Ti": 0.04}, "threshold_shift_V": -0.353, "largest_force_left_eV_per_angstrom": 0.07, "dopants": {"Ag": {"effective_coordination_number": 3.52, "oxygen_bond_angstrom": 2.364, "share_of_its_oxygens_on_Si": 0.42, "share_of_its_oxygens_on_Hf": 0.63}, "Ti": {"effective_coordination_number": 4.32, "oxygen_bond_angstrom": 1.861, "share_of_its_oxygens_on_Si": 0.44, "share_of_its_oxygens_on_Hf": 0.56}}, "Si_O_Si_bridges": 43, "oxygens_on_one_Si": 10, "O_O_bonds": 0}, "structure_from_the_learned_potentials": {"cell_angstrom": [10.5, 10.5, 28.0], "elements": "O O O O O Si Si O O O O O O O Si O O Si O O O Si Si Si Si O O Si O O O Si O Si O O O O O O O Si O O O Si O Si O O Si Si O O Si O Si O O Si Si O O O Si O Si O O Si O Si Hf Hf Hf Hf Hf O O O O Hf O O Hf O Hf Hf Hf O O O O Hf O Hf O O O O O O O O O O O O O O O Hf Hf O Hf O Hf O O O Hf O Hf O O O O Hf O Hf O Hf Hf Hf O O O O O O O O O Hf Ag Ti O O O Ag O O Ag Ag Ag O O Ag Ti", "tags": "111011110011111000011110100010110000011011011000010000010010110001100001212121212122212122111222111222212211211212212212111122111111212212212211111111111111111", "positions_angstrom": [[4.987, 10.428, 15.293], [2.226, 7.422, 10.092], [2.497, 4.616, 9.664], [6.349, 4.383, 5.534], [6.918, 9.132, 8.825], [2.944, 7.238, 11.54], [2.414, 4.329, 11.237], [4.546, 7.403, 11.302], [3.03, 7.819, 5.886], [0.044, 4.913, 8.264], [10.411, 0.406, 9.611], [9.84, 4.502, 17.035], [8.062, 0.136, 10.81], [3.67, 3.397, 11.742], [3.688, 9.456, 15.238], [4.617, 9.996, 6.054], [5.6, 1.878, 5.54], [1.66, 4.864, 8.32], [2.139, 3.711, 7.288], [2.639, 5.719, 12.069], [7.002, 8.336, 11.312], [5.163, 2.6, 11.587], [2.464, 8.73, 9.168], [7.954, 4.515, 5.798], [6.095, 6.978, 10.96], [3.749, 8.804, 8.235], [10.024, 2.492, 7.22], [2.183, 3.877, 5.667], [5.722, 2.819, 10.066], [4.959, 3.397, 7.613], [10.321, 9.855, 11.934], [9.859, 3.442, 11.246], [3.728, 3.622, 5.237], [8.817, 10.15, 5.934], [9.662, 0.844, 5.202], [1.021, 2.878, 5.072], [1.15, 9.013, 8.233], [9.094, 4.594, 11.989], [6.367, 6.703, 9.345], [2.187, 6.271, 7.725], [0.976, 3.664, 11.446], [3.216, 0.797, 10.798], [5.723, 0.973, 8.013], [9.276, 8.579, 9.681], [2.828, 9.837, 10.278], [6.803, 7.678, 8.085], [1.872, 5.429, 5.259], [10.202, 9.527, 8.716], [5.679, 7.827, 6.916], [4.657, 0.994, 11.618], [5.149, 3.364, 5.986], [10.038, 2.383, 5.592], [9.385, 9.998, 7.435], [8.171, 4.303, 7.413], [5.798, 0.552, 6.43], [3.506, 1.701, 9.428], [9.48, 3.697, 8.162], [8.848, 3.365, 5.052], [9.644, 1.927, 11.838], [4.233, 8.568, 6.721], [7.81, 9.174, 10.169], [9.331, 3.244, 9.699], [7.244, 10.468, 6.051], [8.555, 5.945, 5.281], [9.135, 7.288, 6.001], [2.082, 0.938, 11.976], [4.952, 2.22, 8.754], [8.223, 7.359, 7.36], [0.26, 7.228, 6.178], [1.817, 6.752, 6.214], [8.934, 8.699, 5.199], [9.648, 0.522, 11.05], [1.048, 1.299, 22.512], [4.061, 4.827, 18.603], [3.643, 3.049, 21.427], [10.195, 8.278, 18.739], [8.891, 6.549, 21.404], [0.881, 0.022, 18.248], [2.526, 4.798, 21.132], [9.976, 8.839, 16.734], [7.771, 4.8, 21.119], [2.557, 1.362, 18.482], [5.014, 3.053, 22.901], [7.456, 10.043, 22.937], [6.308, 1.298, 22.523], [9.08, 9.962, 19.317], [3.644, 6.551, 21.424], [7.919, 5.386, 13.429], [8.889, 10.049, 21.403], [2.2, 3.047, 22.948], [1.506, 7.714, 18.488], [8.605, 3.782, 14.599], [4.293, 8.03, 14.707], [6.308, 4.799, 22.521], [10.258, 3.049, 22.879], [1.052, 4.796, 22.514], [3.333, 10.13, 19.348], [4.918, 0.93, 17.783], [0.906, 2.556, 18.82], [5.053, 1.305, 20.942], [5.053, 8.299, 20.94], [7.457, 6.549, 22.935], [2.198, 6.549, 22.941], [5.887, 3.823, 18.282], [7.772, 8.298, 21.116], [10.3, 1.302, 20.922], [10.012, 1.528, 16.478], [8.966, 3.072, 19.301], [10.301, 8.303, 20.924], [4.307, 5.71, 16.793], [3.761, 2.866, 19.305], [6.31, 8.296, 22.519], [8.868, 8.749, 15.07], [7.456, 3.05, 22.937], [1.052, 8.3, 22.512], [3.931, 6.64, 19.353], [3.641, 10.052, 21.423], [5.012, 10.052, 22.895], [6.373, 5.683, 14.77], [2.197, 10.05, 22.945], [1.011, 10.452, 16.182], [9.444, 6.465, 19.144], [5.967, 1.98, 18.975], [5.137, 8.556, 17.432], [10.259, 6.55, 22.878], [5.012, 6.551, 22.9], [8.751, 7.095, 13.973], [3.352, 8.377, 18.473], [2.336, 1.431, 16.553], [0.217, 4.512, 18.844], [7.684, 10.396, 15.102], [6.351, 10.157, 16.755], [8.889, 3.05, 21.404], [9.668, 1.284, 18.588], [2.525, 1.301, 21.129], [10.3, 4.797, 20.926], [7.464, 1.015, 17.965], [2.527, 8.303, 21.131], [5.051, 4.804, 20.941], [2.068, 4.837, 18.238], [10.256, 10.055, 22.877], [7.772, 1.298, 21.126], [7.225, 8.197, 16.208], [5.532, 7.041, 15.919], [7.439, 1.783, 14.042], [9.999, 3.311, 15.66], [2.732, 9.165, 16.559], [6.083, 3.015, 12.792], [1.035, 3.694, 14.859], [6.05, 10.04, 13.069], [6.561, 5.83, 11.944], [0.12, 9.783, 14.415], [2.456, 2.266, 13.971], [4.601, 4.77, 13.704], [2.652, 4.709, 15.784], [2.248, 8.286, 12.561], [2.561, 10.276, 14.38], [7.711, 4.751, 17.666], [1.357, 9.837, 12.904]]}, "structure_after_r2SCAN": {"cell_angstrom": [10.5, 10.5, 28.0], "elements": "O O O O O Si Si O O O O O O O Si O O Si O O O Si Si Si Si O O Si O O O Si O Si O O O O O O O Si O O O Si O Si O O Si Si O O Si O Si O O Si Si O O O Si O Si O O Si O Si Hf Hf Hf Hf Hf O O O O Hf O O Hf O Hf Hf Hf O O O O Hf O Hf O O O O O O O O O O O O O O O Hf Hf O Hf O Hf O O O Hf O Hf O O O O Hf O Hf O Hf Hf Hf O O O O O O O O O Hf Ag Ti O O O Ag O O Ag Ag Ag O O Ag Ti", "tags": "111011110011111000011110100010110000011011011000010000010010110001100001212121212122212122111222111222212211211212212212111122111111212212212211111111111111111", "positions_angstrom": [[5.336, 10.624, 15.132], [2.268, 7.415, 10.095], [2.508, 4.622, 9.654], [6.349, 4.383, 5.534], [6.934, 9.136, 8.823], [2.98, 7.195, 11.549], [2.436, 4.313, 11.234], [4.59, 7.254, 11.305], [3.03, 7.819, 5.886], [0.044, 4.913, 8.264], [10.401, 0.399, 9.619], [10.448, 4.69, 16.896], [8.089, 0.094, 10.859], [3.714, 3.409, 11.703], [4.075, 9.596, 15.037], [4.617, 9.996, 6.054], [5.6, 1.878, 5.54], [1.66, 4.864, 8.32], [2.139, 3.711, 7.288], [2.57, 5.704, 12.059], [7.023, 8.312, 11.298], [5.132, 2.547, 11.556], [2.461, 8.713, 9.164], [7.954, 4.515, 5.798], [6.156, 6.928, 10.977], [3.749, 8.804, 8.235], [10.024, 2.492, 7.22], [2.183, 3.877, 5.667], [5.739, 2.799, 10.06], [4.959, 3.397, 7.613], [10.386, 9.851, 11.964], [9.92, 3.415, 11.186], [3.728, 3.622, 5.237], [8.817, 10.15, 5.934], [9.662, 0.844, 5.202], [1.021, 2.878, 5.072], [1.15, 9.013, 8.233], [9.23, 4.675, 11.83], [6.396, 6.691, 9.342], [2.187, 6.271, 7.725], [1.027, 3.571, 11.381], [3.2, 0.823, 10.696], [5.723, 0.973, 8.013], [9.292, 8.565, 9.679], [2.785, 9.847, 10.254], [6.803, 7.678, 8.085], [1.872, 5.429, 5.259], [10.202, 9.527, 8.716], [5.679, 7.827, 6.916], [4.634, 0.953, 11.507], [5.149, 3.364, 5.986], [10.038, 2.383, 5.592], [9.385, 9.998, 7.435], [8.171, 4.303, 7.413], [5.798, 0.552, 6.43], [3.492, 1.719, 9.34], [9.48, 3.697, 8.162], [8.848, 3.365, 5.052], [9.628, 1.931, 11.837], [4.233, 8.568, 6.721], [7.826, 9.146, 10.169], [9.341, 3.18, 9.669], [7.244, 10.468, 6.051], [8.555, 5.945, 5.281], [9.135, 7.288, 6.001], [2.067, 1.027, 11.849], [4.964, 2.226, 8.743], [8.223, 7.359, 7.36], [0.26, 7.228, 6.178], [1.817, 6.752, 6.214], [8.934, 8.699, 5.199], [9.684, 0.498, 11.082], [1.588, 1.494, 22.339], [4.626, 5.022, 18.438], [4.182, 3.245, 21.254], [10.658, 8.485, 18.562], [9.431, 6.744, 21.231], [1.4, 0.206, 18.101], [3.066, 4.993, 20.958], [10.44, 9.038, 16.566], [8.311, 4.995, 20.946], [3.115, 1.532, 18.324], [5.553, 3.249, 22.727], [7.995, 10.239, 22.764], [6.847, 1.493, 22.35], [9.586, 10.17, 19.146], [4.183, 6.746, 21.251], [8.345, 5.673, 13.328], [9.429, 10.244, 21.23], [2.74, 3.242, 22.775], [1.949, 7.843, 18.336], [9.118, 4.101, 14.467], [4.734, 8.193, 14.524], [6.848, 4.994, 22.347], [10.797, 3.244, 22.706], [1.592, 4.992, 22.341], [3.852, 10.294, 19.169], [5.37, 1.182, 17.61], [1.456, 2.73, 18.662], [5.592, 1.501, 20.768], [5.593, 8.495, 20.767], [7.996, 6.744, 22.762], [2.738, 6.745, 22.768], [6.463, 4.035, 18.09], [8.312, 8.494, 20.943], [10.84, 1.498, 20.749], [10.509, 1.74, 16.358], [9.495, 3.27, 19.128], [10.84, 8.498, 20.751], [4.778, 5.92, 16.624], [4.312, 3.061, 19.135], [6.849, 8.492, 22.346], [9.276, 9.002, 14.921], [7.996, 3.246, 22.764], [1.592, 8.495, 22.338], [4.438, 6.833, 19.177], [4.181, 10.248, 21.25], [5.552, 10.248, 22.722], [6.906, 5.892, 14.731], [2.737, 10.245, 22.771], [1.468, 10.645, 16.037], [9.822, 6.697, 18.979], [6.478, 2.192, 18.797], [5.558, 8.765, 17.252], [10.798, 6.746, 22.705], [5.552, 6.746, 22.727], [9.201, 7.385, 13.773], [3.788, 8.54, 18.304], [2.852, 1.587, 16.391], [0.813, 4.647, 18.668], [8.058, 10.636, 14.932], [6.758, 10.378, 16.575], [9.429, 3.245, 21.231], [10.185, 1.486, 18.428], [3.064, 1.497, 20.956], [10.84, 4.993, 20.753], [7.917, 1.184, 17.796], [3.067, 8.498, 20.957], [5.59, 4.999, 20.768], [2.648, 4.988, 18.06], [10.796, 10.25, 22.704], [8.311, 1.494, 20.952], [7.669, 8.445, 16.071], [5.981, 7.275, 15.77], [8.053, 2.175, 14.019], [10.52, 3.524, 15.516], [3.151, 9.296, 16.384], [6.047, 2.746, 12.832], [1.568, 3.764, 14.711], [6.47, 10.451, 12.964], [6.754, 5.84, 11.972], [0.456, 10.13, 14.321], [3.525, 2.364, 14.317], [5.298, 4.52, 13.98], [3.086, 4.906, 15.637], [2.367, 8.303, 12.558], [2.926, 10.388, 14.184], [8.185, 5.362, 18.15], [1.559, 9.955, 12.775]]}, "run_times": ["melt and quench of 2 cells with the learned potential PET-MAD, 64 runs (159 atoms): 2,038 to 5,096 s each on 4 vCPUs (AMD EPYC, Intel Xeon).", "r²SCAN relaxation, 122 runs (159 atoms): 91 to 1,051 s each on 16 vCPUs (AMD EPYC, Intel Xeon).", "HSE06 single point, 4 runs (159 atoms): 439 to 852 s each on 16 vCPUs (AMD EPYC, Intel Xeon)."]}